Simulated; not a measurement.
{"series": "CO* → C* + O* on CoSi₂(111)", "what_changes": "the layer that covers the face", "about": "These values are gathered from the members' own records, and the series may have further members that aren't given here. A pair of members is compared in the methods that have both. The methods disagree on it if two put it in opposite orders, each by more than any stated margin, and it's otherwise too close to tell if one is within that margin. Signs are counted likewise. A percentage is null where the mean size is within the margin. Agreement between methods doesn't show that they're right.", "quantities": [{"quantity": "the top above the free molecule, in eV", "methods_and_checks": ["Plane-wave PAW DFT. rev-vdW-DF2 made the structures and vibrations, from starts that learned potentials proposed, and r²SCAN+rVV10, optB88-vdW and RPBE are single points on those structures. optB88-vdW is close kin to rev-vdW-DF2, so their agreement shows little. RPBE has no dispersion, so it binds large fragments too weakly, to the slab and to each other. A star marks what is adsorbed. Energies are electronic, with no zero-point energy unless they say so. PET-MAD ran with D3 dispersion. A covered cell keeps its whole layer, and no barrier to getting through that is counted. Against 15 barriers of small molecules on Ru, Rh, Ir and NiAl, derived from measurements (three are those of functionals that match molecular beams, one of them RPBE), the mean absolute error was 0.41 eV (46% of the mean size) in rev-vdW-DF2, 0.50 (55%) in r²SCAN+rVV10, 0.35 (39%) in optB88-vdW and 0.16 (18%) in RPBE. On average rev-vdW-DF2 put the 7 from the gas 0.56 eV (77%) too low, the 5 splittings on the surface 0.29 eV (31%) too low and the 3 recombinations 0.28 eV (22%) too high. In rev-vdW-DF2, 29 differences between them of over 0.2 eV (0.87 on average) were 58% off, and 86% had the right sign. So rev-vdW-DF2 missed our pass mark (0.2 eV and 25%, with differences under 50% off and 85% right in sign). RPBE met it. Trends between faces are barely tested. No measured case had a halogen, a precursor or a large ligand, or was on Mo or a silicide. That check is of clean faces. Among spectators only two values were checked, water's binding among O on Ru and CO's barrier to burning among O on Rh (with 0.44 of a layer, against the measured 0.5), and the mean absolute error was 0.18 eV (20% of the mean size) in rev-vdW-DF2, 0.33 (37%) in r²SCAN+rVV10, 0.18 (21%) in optB88-vdW and 0.27 (30%) in RPBE. These are too few for a pass."], "members": [{"member": "none", "rev-vdW-DF2": 0.62, "r²SCAN+rVV10": 0.52, "optB88-vdW": 0.63, "RPBE": 1.38}, {"member": "CO*, 4 in the cell, or 3.6 a nm²", "note": "Its own record lists doubts.", "rev-vdW-DF2": 1.28, "r²SCAN+rVV10": 1.41, "optB88-vdW": 1.19, "RPBE": 1.88}, {"member": "Si*, 18 in the cell, or 16.1 a nm²", "note": "Its own record lists doubts.", "rev-vdW-DF2": 1.39, "r²SCAN+rVV10": 1.33, "optB88-vdW": 1.42, "RPBE": 2.0}], "agreement": {"margin": 0.05, "all methods but RPBE": {"on_each_member's_sign": {"agree": 3, "disagree": 0}, "on_each_pair's_order": {"agree": 2, "disagree": 1}}, "all methods": {"on_each_member's_sign": {"agree": 3, "disagree": 0}, "on_each_pair's_order": {"agree": 2, "disagree": 1}}, "r²SCAN+rVV10 against rev-vdW-DF2": {"on_each_member's_sign": {"agree": 3, "disagree": 0}, "on_each_pair's_order": {"agree": 2, "disagree": 1}, "mean_difference": -0.01, "mean_absolute_difference_as_percent_of_the_mean_size": 8.8, "mean_absolute_difference_in_changes_between_members_as_percent_of_their_mean_size": 29.9}, "optB88-vdW against rev-vdW-DF2": {"on_each_member's_sign": {"agree": 3, "disagree": 0}, "on_each_pair's_order": {"agree": 3, "disagree": 0}, "mean_difference": -0.0167, "mean_absolute_difference_as_percent_of_the_mean_size": 4.0, "mean_absolute_difference_in_changes_between_members_as_percent_of_their_mean_size": 15.6}, "RPBE against rev-vdW-DF2": {"on_each_member's_sign": {"agree": 3, "disagree": 0}, "on_each_pair's_order": {"agree": 3, "disagree": 0}, "mean_difference": 0.657, "mean_absolute_difference_as_percent_of_the_mean_size": 59.9, "mean_absolute_difference_in_changes_between_members_as_percent_of_their_mean_size": 20.8}}}]}